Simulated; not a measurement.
{"formula": "C15H10KNO5", "space_group": "P2_1", "property": "Bader charges", "method": {"name": "r²SCAN+rVV10, with Bader's analysis of the density", "program": "our DFT code", "known_error": "In our tests on over 100 crystals, our DFT code's and VASP's mean charges of an element differed by 0.01 e in the median, and by about 0.3 e at most, in perchlorates, where our DFT code's match a calculation with all the electrons."}, "notes": ["Sites are numbered by element in the order of the structure's list, and are given only where an element's atoms differ by 0.05 e or more.", "A Bader charge is not an oxidation state: in a salt it's usually smaller, and in an alloy it also counts how the atoms share the space.", "Our own script averages the atoms' charges, and gives any maximum of the density on a bond between two like atoms of a non-metal or metalloid to those atoms.", "The remaining notes are on the crystal's structure and ground state.", "The gap in r²SCAN+rVV10 is typically 20 to 30% too narrow, by our tests."], "values": {"mean_charges_e": {"K": 0.89, "C": 0.35, "O": -1.25, "N": -1.24, "H": 0.13}, "charges_of_unlike_sites_e": {"C1": -0.02, "C2": -0.03, "C3": -0.05, "C4": 1.45, "C5": -0.02, "C6": 1.78, "C7": 0.56, "C8": 0.0, "C9": -0.01, "C10": 0.31, "C11": -0.02, "C12": -0.02, "C13": -0.01, "C14": -0.03, "C15": 1.42, "O1": -1.22, "O2": -1.3, "O3": -1.21, "O4": -1.29, "O5": -1.23, "H1": 0.08, "H2": 0.1, "H3": 0.1, "H4": 0.63, "H5": 0.08, "H6": 0.08, "H7": 0.01, "H8": 0.02, "H9": 0.1, "H10": 0.09}, "mean_basin_volumes_Å3": {"K": 20.7, "C": 8.9, "O": 17.2, "N": 10.9, "H": 5.6}}, "structure": {"cell": {"a": 8.67, "b": 6.501, "c": 11.092, "beta": 99.76}, "sites": [["K", "2a", 0.0807, -0.006, 0.1136], ["C", "2a", 0.0626, 0.4872, 0.3282], ["C", "2a", 0.0664, 0.4833, 0.455], ["C", "2a", 0.2001, 0.484, 0.2814], ["C", "2a", 0.2078, 0.4695, 0.6672], ["C", "2a", 0.2072, 0.4781, 0.5349], ["C", "2a", 0.2588, 0.2749, 0.9089], ["C", "2a", 0.3373, 0.6584, 0.9416], ["C", "2a", 0.346, 0.4805, 0.3605], ["C", "2a", 0.349, 0.4788, 0.489], ["C", "2a", 0.3577, 0.4567, 0.8765], ["C", "2a", 0.3681, 0.9771, 0.4764], ["C", "2a", 0.3705, 0.9795, 0.6031], ["C", "2a", 0.4934, 0.4773, 0.5696], ["C", "2a", 0.4897, 0.4813, 0.3169], ["C", "2a", 0.4968, 0.4753, 0.7023], ["O", "2a", 0.0873, 0.4568, 0.7103], ["O", "2a", 0.1808, 0.3001, 0.9928], ["O", "2a", 0.1872, 0.7495, 0.9168], ["O", "2a", 0.2729, 0.1104, 0.8517], ["O", "2a", 0.3803, 0.9735, 0.2243], ["N", "2a", 0.3531, 0.4741, 0.7438], ["H", "2a", 0.0406, 0.9842, 0.5068], ["H", "2a", 0.0488, 0.995, 0.7329], ["H", "2a", 0.1984, 0.482, 0.1831], ["H", "2a", 0.2064, 0.8934, 0.8917], ["H", "2a", 0.2581, 0.9757, 0.4129], ["H", "2a", 0.2628, 0.9833, 0.6401], ["H", "2a", 0.3688, 0.6252, 0.0397], ["H", "2a", 0.4244, 0.7666, 0.9177], ["H", "2a", 0.4787, 0.4126, 0.9111], ["H", "2a", 0.4902, 0.487, 0.2193]], "relaxed_in": "r²SCAN+rVV10", "starting_structure": "a measured one from the Crystallography Open Database"}, "ground_state": {"method": "r²SCAN+rVV10", "program": "our DFT code", "energy_above_hull_meV_per_atom": 175, "magnetic_order": "none"}, "run_times": {"this_property": ["Our DFT code, r²SCAN+rVV10 single point with Bader charges (64 atoms, 60 k-points): 43 s on 16 vCPUs (AMD EPYC)."]}}